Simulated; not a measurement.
{"formula": "RbNbCl6", "space_group": "C2/c", "property": "band gap under pressure", "method": {"name": "r²SCAN+rVV10, from cells of slightly less and more volume with the shape and atoms relaxed, at 0 K", "program": "dft", "known_error": "In our tests of r²SCAN on nine mostly stiff crystals without moments, the gap's dE/d ln V was on average 1.0 eV from the measured one and its dE/dP 7 meV per GPa, though a soft crystal's error per GPa can be many times that."}, "notes": ["The remaining notes are on the crystal's structure and ground state.", "The gap of a halide in r²SCAN+rVV10 is typically 25 to 35% too narrow, by our tests."], "caution": "Some of these results are doubtful; see the notes after them.", "values": {"gap_slope_with_pressure_meV_per_GPa": -39.4, "gap_slope_with_log_volume_eV": 0.65, "least_direct_gap_slope_with_log_volume_eV": 0.48, "hydrostatic_bulk_modulus_GPa": 16.4}, "structure": {"cell": {"a": 11.845, "b": 6.134, "c": 11.961, "beta": 101.54}, "sites": [["Rb", "4e", 0, 0.0978, 0.25], ["Nb", "4c", 0.25, 0.25, 0], ["Cl", "8f", 0.0775, 0.4018, 0.8945], ["Cl", "8f", 0.1464, 0.0632, 0.535], ["Cl", "8f", 0.2141, 0.4133, 0.1686]], "relaxed_in": "r²SCAN+rVV10", "starting_structure": "a calculated one from the Materials Project"}, "ground_state": {"method": "r²SCAN+rVV10", "program": "dft", "energy_above_hull_meV_per_atom": 0, "band_gap_eV": 2.49, "magnetic_order": "none"}, "notes_on_the_results": {"notes": ["With 2% less and more volume (steps of 0.02 in ln V), and the shape and atoms relaxed, the pressure changes by +0.35 and −0.30 GPa, which is a bulk modulus of 16.4 GPa. Each 1% of volume changes a by 0.31%, b by 0.39% and c by 0.31%, and the angles too.", "The r²SCAN+rVV10 gap changes by −16 meV when squeezed and by +10 meV when stretched, so dE/d ln V is 0.65 eV and dE/dP is −39.4 meV per GPa. The two sides differ, so that slope is rough.", "The least direct gap changes by −9 meV when squeezed and by +10 meV when stretched, so its dE/d ln V is 0.48 eV and its dE/dP is −29.5 meV per GPa.", "A slope of under 1 eV in the volume is within the method's error, so even its sign is unsure."]}, "run_times": {"this_property": ["r²SCAN+rVV10 relaxation in a fixed cell, 9 runs (16 atoms, 98 k-points): from 12 s (2 steps) to 30 s (3 steps) on 16 vCPUs (Intel Xeon), summing to 2.8 min.", "r²SCAN+rVV10 single point with band energies, 3 runs (16 atoms, 24 k-points, bands at 34 k-points): 7 to 9 s each on 16 vCPUs (Intel Xeon), summing to 25 s.", "Together these used 52 vCPU-minutes."]}}